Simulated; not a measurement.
{"material": "amorphous Ga₂O₃ on 4H-SiC", "family": "amorphous insulators on GaN and silicon carbide", "design": {"channel": "4H-SiC", "host": "Ga", "guest": null, "share": 0.1, "nitrogen": 0}, "what": "one cell of amorphous Ga₂O₃", "formula": "Ga50O75", "method": "Quenched from the melt with the learned potential PET-MAD, which also gave the vibrations, and relaxed with its cell in r²SCAN (our DFT code). The gap with vibrations is from one snapshot, so its difference from the gap at rest is noisy. A gap is at Γ. It passes over one filled level for every 20 anions, and up to as many empty ones that are spread over fewer than ten atoms. The optical permittivity is from r²SCAN in VASP.", "check_against_measurements": {"summary": "Barriers for holes were compared with 18 photoemission values from three groups, mostly of simple oxides on GaN. A change of insulator within one group's values was 0.63 eV off, against 1.03 eV for predicting no change, but among the metal oxides alone it was hardly better than predicting no change. Barriers for electrons failed the same check (1.6 eV off, no better than no change), and oxynitrides, the interface's own dipole and the other properties are unchecked.", "properties": {"barrier for holes": {"bar": "missed, with an error in a change of 0.63 eV, where 0.5 was allowed and predicting no change gives 1.03", "least_change_taken_as_resolved": "0.65 eV"}}, "failed": {"barrier for electrons": "an error in a change of 1.63 eV, against a bar of 0.50 and 1.60 for predicting no change"}}, "known_limit": "Against 12 measured cases on GaN and SiC, ten of this method's conduction edges were within about 0.8 eV, as often high as low. MgO's was about 3 eV too low, and that of an oxide of Al and Ti 1.5 eV too high. So a change in the barrier for electrons between insulators was no better than predicting none.", "caveats": ["By our own rule, a cell is partly crystallised if its cations' strongest Bragg peak is over half a perfect crystal's. Glassy ones have 0.15 to 0.4 of it, and some lie between.", "The hybrid's gaps of these glasses can miss those of real films by about 2 eV either way. Silica's is 9.9 eV against a measured 8.9 (Afanas'ev and Stesmans, 2000), and MgO's barriers on GaN are 2.3 eV for holes and 0.1 for electrons, against a measured 1.2 and 2.8 (Supardan and colleagues, 2019)."], "quench_ps": 14.7, "partly_crystallised": false, "density_g_cm3": 4.943, "optical_permittivity_zz": 3.362, "gap_ev": {"r2scan": 2.583, "hse06": 3.745, "dielectric_dependent_pbe0": 4.963, "dielectric_dependent_pbe0_with_vibrations": 4.794}, "cations": {"Ga": {"anions_around": 4.46, "median_bond_angstrom": 1.881}}, "largest_force_left_ev_angstrom": 0.02, "structure_from_learned_potential": {"lattice_angstrom": [[11.63, 0.0, 0.0], [0.0, 11.63, 0.0], [0.0, 0.0, 11.63]], "sites_fractional": [["O", 0.1463, 0.5059, 0.0805], ["O", 0.1904, 0.2816, 0.1891], ["O", 0.3438, 0.5926, 0.4683], ["O", 0.7751, 0.2978, 0.2831], ["Ga", 0.867, 0.0808, 0.753], ["O", 0.3889, 0.5414, 0.9806], ["Ga", 0.4584, 0.3934, 0.9755], ["O", 0.5389, 0.172, 0.839], ["Ga", 0.6343, 0.4638, 0.501], ["O", 0.4119, 0.3499, 0.8316], ["O", 0.8193, 0.1444, 0.8954], ["O", 0.763, 0.3165, 0.0477], ["Ga", 0.2241, 0.5734, 0.5846], ["O", 0.2373, 0.6367, 0.74], ["Ga", 0.1132, 0.7898, 0.075], ["O", 0.0005, 0.9952, 0.8288], ["Ga", 0.936, 0.8481, 0.799], ["Ga", 0.7268, 0.6987, 0.4357], ["Ga", 0.5054, 0.9185, 0.8316], ["Ga", 0.2934, 0.0315, 0.6729], ["Ga", 0.5391, 0.055, 0.1815], ["Ga", 0.0213, 0.4767, 0.9929], ["Ga", 0.9271, 0.0501, 0.4908], ["Ga", 0.0319, 0.41, 0.7297], ["O", 0.8239, 0.8107, 0.3442], ["Ga", 0.4453, 0.4432, 0.7107], ["Ga", 0.4983, 0.8006, 0.2517], ["O", 0.7801, 0.068, 0.4172], ["Ga", 0.7169, 0.9289, 0.3742], ["O", 0.508, 0.3343, 0.1199], ["O", 0.3305, 0.0762, 0.4176], ["Ga", 0.6546, 0.2656, 0.1629], ["O", 0.6381, 0.1239, 0.0766], ["O", 0.4238, 0.9089, 0.1527], ["Ga", 0.3211, 0.7701, 0.7401], ["O", 0.6825, 0.8511, 0.5096], ["Ga", 0.1683, 0.1076, 0.4305], ["Ga", 0.9008, 0.6947, 0.0076], ["O", 0.6041, 0.934, 0.2653], ["O", 0.3651, 0.19, 0.628], ["O", 0.3247, 0.4678, 0.2131], ["O", 0.8823, 0.3814, 0.7072], ["Ga", 0.9047, 0.8086, 0.2119], ["Ga", 0.6618, 0.1095, 0.9205], ["O", 0.555, 0.1505, 0.5144], ["O", 0.49, 0.5938, 0.7574], ["O", 0.9065, 0.1519, 0.6152], ["O", 0.0106, 0.1311, 0.3776], ["O", 0.3064, 0.436, 0.6282], ["O", 0.828, 0.759, 0.8742], ["O", 0.1308, 0.2951, 0.7604], ["Ga", 0.0649, 0.0544, 0.1665], ["Ga", 0.3665, 0.4687, 0.3709], ["O", 0.9822, 0.9088, 0.5027], ["O", 0.6077, 0.8174, 0.7387], ["O", 0.7762, 0.5444, 0.4061], ["O", 0.4621, 0.6536, 0.1879], ["O", 0.2218, 0.8905, 0.7279], ["O", 0.9369, 0.1567, 0.1594], ["Ga", 0.8925, 0.225, 0.0189], ["O", 0.7117, 0.5114, 0.1795], ["Ga", 0.1659, 0.2589, 0.0312], ["Ga", 0.1423, 0.4342, 0.222], ["Ga", 0.5836, 0.5731, 0.2527], ["O", 0.1955, 0.9051, 0.9872], ["Ga", 0.2422, 0.2916, 0.6551], ["O", 0.7222, 0.3206, 0.5035], ["O", 0.2625, 0.7375, 0.0984], ["Ga", 0.1047, 0.8638, 0.5912], ["O", 0.2546, 0.1066, 0.8143], ["O", 0.542, 0.3916, 0.6043], ["O", 0.3754, 0.3086, 0.3616], ["O", 0.611, 0.7113, 0.3281], ["O", 0.6468, 0.9518, 0.9089], ["O", 0.9952, 0.692, 0.1479], ["O", 0.0199, 0.3175, 0.9844], ["Ga", 0.6769, 0.1968, 0.4158], ["O", 0.5951, 0.7192, 0.9965], ["Ga", 0.3264, 0.594, 0.1157], ["Ga", 0.0898, 0.3866, 0.4719], ["Ga", 0.9341, 0.2509, 0.2957], ["Ga", 0.6953, 0.919, 0.6527], ["O", 0.1733, 0.4696, 0.3715], ["O", 0.5369, 0.4761, 0.3681], ["O", 0.6009, 0.4795, 0.9405], ["Ga", 0.3472, 0.8709, 0.0152], ["Ga", 0.0946, 0.6635, 0.801], ["O", 0.971, 0.4028, 0.2304], ["Ga", 0.7066, 0.8174, 0.962], ["O", 0.3782, 0.846, 0.354], ["O", 0.6511, 0.6203, 0.5592], ["Ga", 0.144, 0.0189, 0.8908], ["O", 0.9429, 0.3404, 0.444], ["O", 0.188, 0.7394, 0.5277], ["O", 0.4517, 0.997, 0.699], ["Ga", 0.385, 0.1569, 0.8983], ["Ga", 0.5121, 0.6212, 0.9139], ["O", 0.8729, 0.5376, 0.9998], ["Ga", 0.7306, 0.4715, 0.0238], ["O", 0.6863, 0.0735, 0.6963], ["O", 0.8431, 0.9301, 0.7017], ["Ga", 0.8594, 0.3046, 0.5778], ["O", 0.0851, 0.4907, 0.5947], ["O", 0.1141, 0.1104, 0.0221], ["Ga", 0.8266, 0.4558, 0.2872], ["O", 0.4064, 0.7901, 0.8762], ["Ga", 0.5392, 0.1367, 0.6756], ["O", 0.3246, 0.2598, 0.0091], ["O", 0.1729, 0.0179, 0.566], ["O", 0.5913, 0.1787, 0.2849], ["Ga", 0.3644, 0.2783, 0.1962], ["O", 0.0436, 0.7394, 0.9337], ["O", 0.4204, 0.0039, 0.9451], ["Ga", 0.5521, 0.6965, 0.6517], ["Ga", 0.3292, 0.9918, 0.2788], ["O", 0.174, 0.2558, 0.5089], ["O", 0.8012, 0.7968, 0.0898], ["O", 0.0235, 0.7622, 0.7005], ["Ga", 0.4124, 0.1997, 0.468], ["O", 0.0466, 0.5211, 0.8421], ["O", 0.0149, 0.9064, 0.1481], ["O", 0.4148, 0.7672, 0.6086], ["O", 0.3921, 0.1175, 0.1915], ["O", 0.1742, 0.0248, 0.2772], ["Ga", 0.3336, 0.7532, 0.4691]]}, "structure_after_r2scan": {"lattice_angstrom": [[11.607, 0.212, -0.219], [0.212, 11.864, 0.059], [-0.219, 0.059, 11.439]], "sites_fractional": [["O", 0.138, 0.5142, 0.078], ["O", 0.2013, 0.2925, 0.1638], ["O", 0.3459, 0.5906, 0.4682], ["O", 0.7829, 0.3098, 0.2743], ["Ga", 0.8567, 0.0761, 0.7536], ["O", 0.3839, 0.538, 0.9753], ["Ga", 0.4567, 0.3899, 0.97], ["O", 0.5235, 0.1619, 0.8499], ["Ga", 0.6523, 0.4688, 0.4946], ["O", 0.4223, 0.3658, 0.8135], ["O", 0.812, 0.1428, 0.8956], ["O", 0.7571, 0.3277, 0.039], ["Ga", 0.2252, 0.567, 0.5801], ["O", 0.2367, 0.6294, 0.7401], ["Ga", 0.1065, 0.7962, 0.0778], ["O", 0.993, 0.9911, 0.8284], ["Ga", 0.9347, 0.8459, 0.7978], ["Ga", 0.7298, 0.6993, 0.4353], ["Ga", 0.5, 0.9091, 0.8333], ["Ga", 0.2847, 0.0223, 0.6753], ["Ga", 0.5518, 0.0716, 0.1941], ["Ga", 0.0117, 0.4803, 0.9915], ["Ga", 0.9225, 0.0447, 0.492], ["Ga", 0.0457, 0.409, 0.7389], ["O", 0.8197, 0.8111, 0.3483], ["Ga", 0.4672, 0.4622, 0.6971], ["Ga", 0.4901, 0.8016, 0.254], ["O", 0.7663, 0.0624, 0.4325], ["Ga", 0.7108, 0.9275, 0.3808], ["O", 0.5057, 0.3333, 0.1185], ["O", 0.3341, 0.0692, 0.4178], ["Ga", 0.6616, 0.2735, 0.1623], ["O", 0.6455, 0.1292, 0.0814], ["O", 0.4061, 0.9036, 0.156], ["Ga", 0.3241, 0.756, 0.7391], ["O", 0.6709, 0.8497, 0.5127], ["Ga", 0.1645, 0.0954, 0.4218], ["Ga", 0.9006, 0.6986, 0.0119], ["O", 0.5946, 0.9385, 0.2693], ["O", 0.3587, 0.1922, 0.6482], ["O", 0.3239, 0.4766, 0.2128], ["O", 0.9043, 0.3602, 0.7124], ["Ga", 0.9041, 0.8174, 0.217], ["Ga", 0.6592, 0.1023, 0.924], ["O", 0.5328, 0.1674, 0.5237], ["O", 0.4884, 0.607, 0.7513], ["O", 0.9051, 0.1435, 0.618], ["O", 0.0014, 0.1228, 0.3776], ["O", 0.3223, 0.4338, 0.6205], ["O", 0.8274, 0.7643, 0.8733], ["O", 0.1643, 0.3205, 0.8105], ["Ga", 0.0609, 0.0603, 0.1529], ["Ga", 0.3719, 0.4684, 0.3704], ["O", 0.9807, 0.9047, 0.498], ["O", 0.6076, 0.8176, 0.7435], ["O", 0.7806, 0.5432, 0.4058], ["O", 0.4611, 0.66, 0.1747], ["O", 0.2228, 0.8788, 0.7273], ["O", 0.9368, 0.1662, 0.1532], ["Ga", 0.8854, 0.2359, 0.0114], ["O", 0.7091, 0.5174, 0.1763], ["Ga", 0.166, 0.2685, 0.9982], ["Ga", 0.1467, 0.4351, 0.2181], ["Ga", 0.5817, 0.5783, 0.2481], ["O", 0.1857, 0.911, 0.9959], ["Ga", 0.294, 0.3164, 0.7265], ["O", 0.7327, 0.3156, 0.4981], ["O", 0.2548, 0.7332, 0.0894], ["Ga", 0.1044, 0.856, 0.5904], ["O", 0.2461, 0.0958, 0.8153], ["O", 0.5781, 0.4087, 0.6137], ["O", 0.3858, 0.3114, 0.3573], ["O", 0.6109, 0.713, 0.3239], ["O", 0.6372, 0.9476, 0.9201], ["O", 0.9978, 0.7024, 0.1554], ["O", 0.008, 0.3261, 0.9757], ["Ga", 0.6605, 0.1929, 0.4386], ["O", 0.6232, 0.6877, 0.9863], ["Ga", 0.3228, 0.5939, 0.1099], ["Ga", 0.1101, 0.3701, 0.4734], ["Ga", 0.9363, 0.2533, 0.2953], ["Ga", 0.6865, 0.9201, 0.6551], ["O", 0.1801, 0.4628, 0.3739], ["O", 0.541, 0.4828, 0.3662], ["O", 0.5916, 0.4728, 0.9317], ["Ga", 0.3364, 0.8586, 0.0172], ["Ga", 0.0957, 0.6628, 0.803], ["O", 0.9774, 0.4049, 0.2314], ["Ga", 0.7029, 0.8111, 0.9603], ["O", 0.3728, 0.8417, 0.357], ["O", 0.6594, 0.626, 0.5592], ["Ga", 0.1344, 0.0196, 0.8917], ["O", 0.9596, 0.3319, 0.4478], ["O", 0.1841, 0.7309, 0.5247], ["O", 0.4444, 0.9914, 0.7001], ["Ga", 0.3794, 0.1294, 0.9136], ["Ga", 0.5062, 0.6186, 0.9149], ["O", 0.8665, 0.5472, 0.0034], ["Ga", 0.7234, 0.4846, 0.0179], ["O", 0.6735, 0.0701, 0.7047], ["O", 0.8373, 0.9296, 0.6963], ["Ga", 0.8726, 0.2965, 0.5758], ["O", 0.0988, 0.4721, 0.5987], ["O", 0.111, 0.1227, 0.0114], ["Ga", 0.8309, 0.4595, 0.281], ["O", 0.4087, 0.7779, 0.8831], ["Ga", 0.5213, 0.1326, 0.6823], ["O", 0.3297, 0.2576, 0.9874], ["O", 0.1706, 0.0081, 0.56], ["O", 0.6028, 0.189, 0.2888], ["Ga", 0.3676, 0.2776, 0.1937], ["O", 0.0415, 0.7422, 0.9331], ["O", 0.4116, 0.9824, 0.9472], ["Ga", 0.5584, 0.7036, 0.6464], ["Ga", 0.3331, 0.9954, 0.2738], ["O", 0.1981, 0.2388, 0.4823], ["O", 0.7989, 0.8, 0.0935], ["O", 0.022, 0.7615, 0.6981], ["Ga", 0.3729, 0.2073, 0.4772], ["O", 0.0353, 0.529, 0.8388], ["O", 0.0082, 0.9151, 0.1494], ["O", 0.4133, 0.7687, 0.6071], ["O", 0.399, 0.1191, 0.1867], ["O", 0.1765, 0.035, 0.2648], ["Ga", 0.3286, 0.7476, 0.467]]}, "run_times": ["r²SCAN and HSE06 on the channel's crystal in our DFT code (8 atoms): 8 s on 16 vCPUs (Intel Xeon).", "melt, quench and vibrations of the glass with PET-MAD, 6 runs (125 atoms): 2,142 to 2,286 s each on 4 vCPUs (AMD EPYC).", "r²SCAN relaxation of the glass in our DFT code, 6 runs (125 atoms): 135 to 645 s each on 16 vCPUs (AMD EPYC, Intel Xeon).", "levels of the glass in our DFT code, once with HSE06 and twice with dielectric-dependent PBE0, 6 runs (125 atoms): 434 to 827 s each on 16 vCPUs (AMD EPYC).", "melt and quench of the insulator on the channel with PET-MAD, 10 runs (295 atoms): 834 to 2,271 s each on 16 vCPUs (AMD EPYC, Intel Xeon).", "r²SCAN relaxation of the stack in our DFT code, 10 runs (391 atoms): 189 to 667 s each on 16 vCPUs (AMD EPYC, Intel Xeon)."]}